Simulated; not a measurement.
{"formula": "WO3", "space_group": "Pbcn", "property": "relaxed structure and ground state", "method": {"name": "PBEsol", "program": "VASP 6.6.1", "in_general": "The crystal is relaxed with density functional theory in VASP, a plane-wave PAW code, using PBEsol, a GGA functional, with spin. DFT starts from a learned potential's guess (PET-MAD or PET-OMat) where that lies near the starting structure, and from the starting structure too where the guess goes far. A few collinear magnetic orders are tried wherever a moment survives, and the relaxation keeps the starting symmetry unless such an order lowers it. All this is at 0 K, for perfectly ordered crystals, without zero-point energy, spin–orbit coupling, a Hubbard U or long-range dispersion forces. VASP gives the energies, forces and stresses, and our own optimiser moves the atoms and the cell, with the stress corrected for the finite cutoff."}, "structure": {"cell": {"a": 7.438, "b": 7.777, "c": 7.583}, "sites": [["W", "8d", 0.2453, 0.2212, 0.0242], ["O", "8d", 0.0001, 0.2401, 0.5295], ["O", "8d", 0.2195, 0.2462, 0.2588], ["O", "8d", 0.24, 0.4942, 0.0103]], "relaxed_in": "PBEsol", "starting_structure": "a measured one from the Crystallography Open Database", "before_relaxation": {"space_group": "P2_1/c", "cell": {"a": 7.306, "b": 7.54, "c": 10.527, "beta": 133.06}, "sites": [["W", "4e", 0.0269, 0.0353, 0.2807], ["W", "4e", 0.4606, 0.5269, 0.7141], ["O", "4e", 0.0219, 0.2432, 0.7318], ["O", "4e", 0.2088, 0.016, 0.9944], ["O", "4e", 0.2219, 0.0383, 0.5046], ["O", "4e", 0.2813, 0.5364, 0.2839], ["O", "4e", 0.2919, 0.535, 0.7894], ["O", "4e", 0.4992, 0.7395, 0.2152]]}}, "values": {"volume_Å3_per_atom": 13.71, "density_g_per_cm3": 7.02, "formation_energy_eV_per_atom": -2.204, "band_gap_eV": 1.31, "least_direct_gap_eV": 1.31, "magnetic_order": "none"}, "measured": ["The calculation began from the structure of COD 2106382 (Loopstra and Rietveld, Acta Crystallographica B 25, 1420, 1969)."], "notes_on_the_results": {"notes": ["Relaxed WO₃: space group Pbcn, 32 atoms in the primitive cell, 13.71 Å³ per atom, 7.02 g/cm³", "The crystal began in space group P2_1/c with 32 atoms in the primitive cell, and ended within 0.03 Å of this higher symmetry.", "Neighbours: W has 6 O at 1.77 to 2.13 Å [WO₆ octahedron, uneven bonds, angles 80 to 100°]. O1 has 2 W at 1.88 and 1.92 Å (166° apart). O2 has 2 W at 1.80 and 2.04 Å (167° apart). O3 has 2 W at 1.77 and 2.13 Å (172° apart). The shortest W–W distance is 3.76 Å.", "DFT ends in this structure both from the starting structure and from a learned potential's guess.", "Formation energy: −2.204 eV per atom, from bcc W (space group Im-3m) and O₂ molecules.", "Magnetism: no moments survive from a start with parallel spins.", "Band gap (PBEsol): 1.31 eV, direct, at Γ."]}, "run_times": {"this_calculation": ["The learned potential PET-MAD, first guess at the structure, which DFT may not use (32 atoms): 19 s on 4 vCPUs (Intel Xeon).", "VASP, PBEsol single point, 2 runs (32 atoms, 16 k-points, spin-polarised, light settings): 87 s to 2.1 min each on 32 vCPUs (Intel Xeon).", "The learned potential PET-OMat, finite-difference Hessian to precondition DFT's relaxation, 4 runs (32 atoms): 12 to 14 s each on 4 vCPUs (Intel Xeon), summing to 52 s.", "VASP, PBEsol relaxation, 4 runs (32 atoms): from 7.4 min (8 k-points, 6 steps) to 12 min (16 k-points, 11 steps) on 32 vCPUs, summing to 38 min.", "VASP, PBEsol single point with band energies (32 atoms, 3×3×3 k-mesh, bands at 52 k-points): 6.3 min on 32 vCPUs (AMD EPYC).", "Together these used 26 vCPU-hours."]}}